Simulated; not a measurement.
{"formula": "Ag3SbCl8", "space_group": "C222", "property": "refractive index and optical absorption", "method": {"name": "r²SCAN+rVV10 by independent particles, moved to HSE06's gap, without excitons, local fields, phonons or spin–orbit coupling", "program": "dft", "known_error": "In our tests on 54 crystals with direct gaps over 1.2 eV, it missed the refractive index measured below the gap by 3% on average, while Abbe numbers were about a quarter too high, and absorption near the edge was often only half the measured."}, "notes": ["The onsets share the error of HSE06's gap. In our tests on 80 compounds of Cu or Ag, HSE06 missed the measured gap by 0.35 eV on average, and was usually too narrow.", "Coordinates of k are in the reciprocal axes of the conventional cell.", "The remaining notes are on the crystal's structure and ground state.", "r²SCAN+rVV10 puts Cu's and Ag's filled d levels too high, so such a compound's gap is typically 1 to 2 eV too narrow, and can close."], "caution": "Some of these results are doubtful; see the notes after them.", "structure": {"cell": {"a": 7.74, "b": 9.469, "c": 8.603}, "sites": [["Ag", "2a", 0, 0, 0], ["Ag", "4k", 0.25, 0.25, 0.8026], ["Sb", "2d", 0, 0, 0.5], ["Cl", "4g", 0, 0.2587, 0], ["Cl", "4h", 0, 0.2503, 0.5], ["Cl", "8l", 0.2222, -0.008, 0.698]], "relaxed_in": "r²SCAN+rVV10", "starting_structure": "a calculated one from the Alexandria database"}, "values": {"refractive_index_at_long_wavelengths": 1.99, "electronic_permittivity": 3.96, "refractive_index_at_589_nm": 1.86, "refractive_index_at_589_nm_by_polarisation": {"along a": 1.8, "along b": 2.11, "along c": 1.7}, "birefringence_at_long_wavelengths": 0.056, "birefringence_at_589_nm": 0.412, "abbe_number": null, "onset_of_direct_absorption_at_1_per_μm_eV": 1.47, "onset_above_band_gap_eV": 0.09, "onset_of_direct_absorption_at_10_per_μm_eV": 1.9, "direct_absorption_at_589_nm_per_μm": 9.1, "efficiency_of_an_ideal_solar_cell_0.5_μm_thick_by_direct_absorption_percent": 26.9}, "ground_state": {"method": "r²SCAN+rVV10", "program": "dft", "energy_above_hull_meV_per_atom": 64, "magnetic_order": "none"}, "notes_on_the_results": {"notes": ["Every transition is moved up by 0.89 eV, which makes the least direct gap 1.44 eV, as in HSE06. The band gap in HSE06 is 1.38 eV, and without phonons nothing is absorbed between the two.", "The transition across r²SCAN+rVV10's least direct gap, at the zone-boundary point k = (0, 1, 0), is weak: its Kane energy 2|p|²/m is 0.05 eV, as a mean over polarisations (0.00 along a, 0.00 along b and 0.15 along c). No transition at that point up to 3.0 eV higher has a mean Kane energy of 1 eV.", "Some polarisation reaches 1 per μm at 1.45 eV, and at 1.63 eV all of them do, a spread of 0.19 eV. By axis, it is first reached at 1.47 eV along a, 1.63 eV along b and 1.45 eV along c.", "Up to 8 eV, the mean ε₂, smoothed by 0.1 eV, has 5 peaks, of which the lowest in energy and the most prominent are 1.6 at 2.0 eV, 0.63 at 2.7 eV, 1.8 at 6.7 eV and 7.7 at 7.5 eV.", "Light of 589 nm lies above the direct gap, so the index there is the real part of a complex one, which we haven't tested and which can change fast with the wavelength. The mean index doesn't rise from 656 nm to 486, where it is 2.15 and 1.96, so it has no Abbe number.", "Sunlight (AM1.5G) offers 33.8 mA/cm² above the band gap of 1.38 eV, of which a film 500 nm thick on a mirror, with no reflection at its front, absorbs 27.2 by direct transitions. With only the radiative loss of a perfect absorber with that gap, a film's efficiency would be 26.9%. That is as uncertain as the absorption near the edge.", "The shift exceeds the gap that it corrects, so the strength of the absorption near the edge is uncertain. If p, d or f levels of Sb form a band edge, spin–orbit coupling mixes them, which can brighten a weak or forbidden transition, though not one that parity forbids, and can shrink the spread between polarisations."]}, "run_times": {"this_property": ["HSE06 single point with band energies (12 atoms, 64 k-points, bands at 2 k-points): 48 s on 16 vCPUs (Intel Xeon).", "r²SCAN+rVV10 single point with independent-particle optics (12 atoms, 108 k-points, 122 bands, k·p interpolation between the k-points): 2.0 min on 4 vCPUs (Intel Xeon).", "r²SCAN+rVV10 single point with independent-particle optics (12 atoms, 108 k-points, 1 k-point for the optics, 19 empty bands): 60 s on 4 vCPUs (Intel Xeon).", "Together these used 25 vCPU-minutes."]}}